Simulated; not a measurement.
{"film": "amorphous In–Ga–Zn oxide (In:Ga:Zn = 3:1:2)", "defect": "one added H", "method": "Plane-wave PAW DFT in VASP 6.6.1, with the potentials In_d, Ga_d_GW, Zn, O and H, at 450 eV, in a periodic amorphous cell of about 72 metal atoms, made self-consistent at the one k-point (¼, ¼, ¼). Each run begins with a rough one in PBEsol, which in a charged cell gives a BRMIX warning, as it starts from neutral atoms. Every run is a single point at a structure that r²SCAN relaxed in our DFT code, in a cell that a learned potential had quenched. A defect's structure is a minimum from a search about one site. It needn't be the lowest there, nor its charge the stable one. The cell has one defect for about 100 O, and a uniform background cancels any charge. Its O are matched to the perfect film's by the least movement, which also names any vacant site, and a distance from the defect is from the nearest of that site and its H. r²SCAN and LAK are meta-GGAs, and HSE06 is a screened hybrid. A shift is a core electron's binding energy, as XPS sees it, less its element's mean in the perfect cell. An initial-state shift has no hole, and is that of the depth of r²SCAN's 1s level, for the metals too. A shift with the hole comes from the cost in total energy of taking an electron from one atom's O 1s, In 3d, Ga 2p or Zn 2p shell and out of the cell, while the valence electrons relax, without spin, and the atoms and the other core electrons are held. That cost less the 1s level's depth is set against its mean over eight O, or two atoms of that metal, drawn at random from the perfect cell, and the difference is added to the initial-state shift. A defect's cell is aligned with the perfect one on the levels of the half of the atoms that lie furthest from the defect. The atoms described are any hydroxyl's O, the nearest metal to any H on metal and, where electrons are trapped, the nearby metal or pair of metals whose spheres gain most s electrons in r²SCAN. Beside an H, those must also match the metals that hold the electrons in our DFT code. If that leaves no O or no metal, the most changed one is added, which is that within 4 Å whose 1s level the defect moves most, up or down. In, Ga and Zn count as bonded to O within 2.65, 2.35 and 2.5 Å, and to H within 2.45, 2.2 and 2.25, and H to O within 1.3.", "film's_making": "The film is modelled by 7 cubic, periodic and stoichiometric cells of 168 atoms, with no surface and no hydrogen of their own. A learned potential cooled each from a melt, at 10 K/ps from 1,900 to 700 K, at no pressure. 1 more of this film's cells was dropped for beginning to crystallise. r²SCAN relaxed the cells to zero pressure, though a cube keeps a shear stress of about 1 GPa, and aged them: it put a vacancy (neutral, and +2) or a proton at each O, or a hydride beside each metal atom, relaxed, undid that and relaxed again, and kept any form that was over 0.04 eV lower with no O–O or metal–metal bond. A wider search can still find lower ones. A sputtered or ALD film isn't made so, and its structure may differ.", "known_errors": "An initial-state shift can have the wrong sign beside a defect: in our first 450 or so defects, r²SCAN's hole added 0.4 to 1.0 eV at a hydroxyl, and took 0.3 to 1.0 eV from a metal with trapped electrons, 0.2 ± 0.1 from a hydride's metal and 0.1 ± 0.2 from an O beside a vacancy. Beside a charged defect that was alone, with no free carriers, the shifts would be roughly 0.2 eV higher for each positive charge and lower for each negative one, which can be 100% of them, and that isn't added. The few drawn atoms leave the zero of the shifts with a hole unsure by about 0.04 eV, or 8% of a shift of 0.5 eV. In five defects' cells, a cutoff of 600 eV or four k-points moved r²SCAN's shifts by at most 0.01 eV, or 2% of their mean size. Between gases, such shifts were within about 5% of those of PySCF with all electrons, though each metal had only two or three gases. No larger cell was tried, and no second code has repeated a film.", "lab_check": "Against hydroxyls' measured O 1s shifts in eight crystalline hydroxides and oxyhydroxides, r²SCAN's were 14% (0.16 eV) off on average, mostly too small, which passes our bar of 25%. LAK's and HSE06's were 12% off. In amorphous InGaZnO₄, ZnGa₂O₄ and ZnAl₂O₄, seven separations of O 1s from a metal's line, less the same in that metal's own oxide, were 92% (0.23 eV) off in r²SCAN, which misses that bar, though the sources themselves scatter by 0.1 to 0.3 eV. The shifts of metal–metal bonds in GaSe and InSe had the right sign and were 33% too small, but are too few for a test. No shift at a vacancy or a hydride was checked.", "series": "XPS shifts: added H atoms in amorphous In–Ga–Zn oxide (In:Ga:Zn = 3:1:2)", "cell": {"name": "cell 6, site 148", "atoms_with_no_defect": "In36 Ga12 Zn24 O96", "side_Å": 12.86, "film's_density_g/cm³": 6.19}, "charge": "+1", "hydrogen_is": "a hydroxyl", "atoms_within_4_Å_of_the_defect_or_described_below,_by_their_numbers_in_this_cell,_xyz_in_Å": "H 168: 0.00 0.00 0.00; O 120: -0.81 0.24 -0.56; O 77: 1.32 -0.26 0.73; Ga 45: -0.16 1.67 -1.57; O 86: -1.09 0.12 2.09; In 8: 0.21 -1.55 2.14; In 18: -2.65 -0.16 0.40; O 76: 0.48 -2.38 -1.17; O 72: 0.10 2.79 0.05; In 33: 2.50 -1.42 -0.54; In 16: -0.42 2.16 1.94; O 161: -1.99 -2.19 0.78; O 82: 1.65 1.85 -2.00; Zn 50: 2.33 0.51 2.15; O 166: -0.49 0.53 -3.16; In 35: -1.66 -2.75 -1.22; In 32: 0.55 -1.49 -3.21; O 134: -3.04 -1.03 -1.66; O 97: 1.56 -3.02 1.39; O 155: 2.56 -0.85 -2.65; Zn 58: 1.98 3.15 -0.63; O 78: -1.68 2.75 -2.03; O 73: 1.45 2.18 2.89", "about_this_form": ["The film doesn't go back once this defect is undone, so its changes include a lasting rearrangement."], "atoms": [{"line": "O 1s of atom 120", "is": "a hydroxyl's O", "neighbours_(and_how_many_O_each_metal_has)": "Ga at 1.86 Å (5 O), In at 2.11 Å (6 O); H at 1.015 Å", "from_the_defect_Å": 1.01, "in_the_perfect_film": "Ga at 1.81 Å (4 O), In at 2.07 Å (6 O), In at 2.14 Å (6 O)", "moved_from_there_Å": 0.91, "initial-state_shift_in_r²SCAN_eV": 0.02, "of_which_the_change_from_the_perfect_film_eV": 0.5, "shift_with_the_hole_eV": {"r²SCAN": 0.77, "LAK": 0.88, "HSE06": 0.76}}, {"line": "Zn 2p of atom 58", "is": "the most changed metal within 4 Å", "neighbours": "O at 1.91, 1.92, 2.00 and 2.03 Å; nearest metal Ga at 2.77 Å", "from_the_defect_Å": 3.78, "in_the_perfect_film": "O at 1.90, 1.93, 1.97 and 1.99 Å; nearest metal Ga at 2.89 Å", "moved_from_there_Å": 0.21, "initial-state_shift_in_r²SCAN_eV": -0.02, "of_which_the_change_from_the_perfect_film_eV": 0.36, "shift_with_the_hole_eV": {"r²SCAN": -0.04, "LAK": -0.02, "HSE06": -0.04}}], "other_atoms_within_4_Å": {"columns": "the atom (and its neighbours), its distance from the defect in Å, its initial-state shift in r²SCAN, and the change in that from the perfect film, in eV", "rows": ["O 77 (In2Zn, was In3Zn) 1.53 -0.45 -0.06", "Ga 45 (5 O, was 4 O) 2.29 -0.14 0.01", "O 86 (In4) 2.36 0.00 0.21", "In 8 (5 O, was 6 O) 2.65 0.01 0.08", "In 18 (6 O) 2.68 0.10 0.16", "O 76 (In4) 2.70 -0.49 -0.18", "O 72 (InGaZn2, was InZn3) 2.79 -0.07 0.46", "In 33 (6 O, was 7 O) 2.93 -0.08 -0.20", "In 16 (6 O) 2.93 0.04 0.33", "O 161 (In3) 3.06 0.29 0.39", "O 82 (In2GaZn, was InGaZn) 3.19 -0.34 -0.11", "Zn 50 (4 O) 3.21 -0.16 -0.20", "O 166 (In3Ga) 3.24 0.33 -0.54", "In 35 (6 O) 3.44 0.01 0.06", "In 32 (6 O) 3.58 0.03 -0.08", "O 134 (In3Ga) 3.62 0.27 -0.20", "O 97 (In3Zn, was In4Zn) 3.67 -0.43 -0.09", "O 155 (In4) 3.78 -0.07 -0.05", "O 78 (In2GaZn, was InGaZn) 3.81 0.17 0.46", "O 73 (In2Zn2) 3.90 0.13 0.16"]}, "initial-state_shifts_in_r²SCAN_of_the_cell's_95_O_other_than_a_hydroxyl's": {"mean_change_from_the_perfect_film_of_the_12_within_4_Å_eV": 0.04, "greatest_eV": {"here": 1.17, "at_the_same_sites_in_the_perfect_film": 1.0}, "number_over_+0.8_eV": {"here": 1, "at_the_same_sites_in_the_perfect_film": 3}}, "rough_addition_to_the_shifts_beside_the_defect_if_it_were_alone,_with_no_background_or_free_carriers,_as_a_point_charge_in_the_film's_calculated_static_permittivity_eV": 0.19, "mean_seconds_for_one_hole_on_16_vCPUs,_with_the_last_two_starting_from_r²SCAN's_orbitals": {"the start in PBEsol": 262, "r²SCAN": 449, "LAK": 542, "HSE06": 3109}, "run_times": ["r²SCAN ground state, with core levels and field gradients, in VASP, 2 runs (168 to 169 atoms): 781 to 914 s each on 16 vCPUs (AMD EPYC, Intel Xeon).", "single points with a core hole in r²SCAN, then LAK, then HSE06, in VASP, 2 runs (169 atoms): 4,267 to 4,460 s each on 16 vCPUs (AMD EPYC).", "LAK ground state, with core levels and field gradients, in VASP (169 atoms): 525 s on 16 vCPUs (AMD EPYC).", "HSE06 ground state, with core levels and field gradients, in VASP (169 atoms): 2,619 s on 16 vCPUs (Intel Xeon)."]}